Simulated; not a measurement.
{"formula": "La4RuGe", "space_group": "C2/c", "property": "electric field gradients and quadrupole couplings", "method": {"name": "r²SCAN", "program": "dft", "known_error": "In our tests on 74 crystals, none a known magnet or with a U, 83 quadrupole couplings lay typically 10% from the measured ones, but small ones can be far off, and in four salts with nearly degenerate d orbitals Fe's Mössbauer splittings were mostly 1.6 to 3 times too large."}, "notes": ["The gradients are for atoms at rest. Vzz is the tensor's principal value of largest size. A coupling is the size of eQVzz/h, for the isotope's tabulated quadrupole moment Q (Stone, IAEA, INDC(NDS)-0833, 2021). A site's number counts its element's sites in the structure's order.", "The gradients are those of the magnetic state, whose order, uneven filling of the orbitals or slight distortion can give a site a gradient or an asymmetry that the structure's symmetry forbids. Where it makes a site's atoms differ, the largest is given. An NQR line leaves out the hyperfine field of that order, which would split it."], "caution": "Some of these results are doubtful; see the notes after them.", "values": {"sites": {"La1": {"Vzz_1e21_V_per_m2": -8.15, "asymmetry": 0.3, "Vzz_axis": "at 47° to its shortest bond (to Ge)", "isotope": "139La", "quadrupole_coupling_size_MHz": 40.6, "highest_NQR_line_MHz": 8.62}, "La2": {"Vzz_1e21_V_per_m2": 7.06, "asymmetry": 0.95, "Vzz_axis": "at 71° to its shortest bond (to Ru)", "isotope": "139La", "quadrupole_coupling_size_MHz": 35.2, "highest_NQR_line_MHz": 6.81}, "Ru": {"Vzz_1e21_V_per_m2": 15.0, "asymmetry": 0.06, "isotope": "101Ru", "quadrupole_coupling_size_MHz": 167, "highest_NQR_line_MHz": 49.9}, "Ge": {"Vzz_1e21_V_per_m2": 6.71, "asymmetry": 0.39, "isotope": "73Ge", "quadrupole_coupling_size_MHz": 31.8, "highest_NQR_line_MHz": 5.23}}}, "structure": {"cell": {"a": 9.106, "b": 14.188, "c": 6.461, "beta": 121.23}, "sites": [["La", "8f", 0.1205, 0.1856, 0.0816], ["La", "8f", 0.2203, 0.4371, 0.3189], ["Ru", "4e", 0, 0.0063, 0.25], ["Ge", "4e", 0, 0.6247, 0.25]], "relaxed_in": "r²SCAN", "starting_structure": "a calculated one from the Alexandria database"}, "ground_state": {"method": "r²SCAN", "program": "dft", "energy_above_hull_meV_per_atom": 73, "magnetic_order": "ferromagnetic", "kind_of_order_is_decided_in_this_method": false}, "notes_on_the_results": {"notes": ["At Ru and Ge, a coarser mesh of k-points may change the gradient by up to a quarter, or by 0.04 × 10²¹ V/m² where it is small.", "Where the asymmetry is near 1, Vzz's sign and axis say little.", "The remaining notes are on the crystal's structure and ground state.", "The magnetic order is undecided, since a rougher run with opposed spins, which are slight within the atomic spheres, ended near or below parallel spins and wasn't followed up. DFT often gives a metal weak moments that the real one lacks, so this one's may not be real."]}, "run_times": {"this_property": ["r²SCAN single point with electric field gradients, 2 runs (12 atoms, spin-polarised): 75 s (240 k-points) and 1.7 min (504 k-points) on 16 vCPUs (AMD EPYC)."]}}